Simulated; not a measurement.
{"formula": "Sc3Zn3N", "space_group": "Fd-3m", "property": "relaxed structure and formation energy", "method": {"name": "r²SCAN", "program": "dft", "known_error": "On alloys and other crystals with few anions or none in our tests, it missed measured formation enthalpies by 0.05 eV per atom and volumes by 1.5% on average. Its competing phases and elements may have used one too. Put on one zero, their energies agreed within 0.13 meV per atom in nine of ten, but about one magnetic run in fifty ended in another state."}, "notes": ["A learned potential took the relaxation's first steps, and DFT finished it. No distortion of lower symmetry was looked for, except any that an order of spins or orbitals brings, so the crystal may be unstable against one.", "The hull is built from a list of measured and predicted phases of these elements, in the same method. Most of those were relaxed by a learned potential and then loosely by DFT, which in a few left the potential's cell as it was.", "In our tests the cohesive energies of 22 transition metals missed by 0.4 eV per atom on average, and a compound carries its elements' errors in proportion.", "The states at the Fermi level are averaged over about 0.1 eV.", "A label such as Zn1 counts that element's sites, in the structure's order.", "The formation energy is relative to hcp Sc (ferromagnetic in r²SCAN, unlike the real metal; the moments lower it by about 40 meV per atom), hcp Zn and N₂ molecules.", "Our list of phases has no other structure of this formula, so none was compared."], "structure": {"origin_choice": 2, "cell": {"a": 11.995}, "sites": [["Sc", "48f", 0.4385, 0.125, 0.125], ["Zn", "16c", 0, 0, 0], ["Zn", "32e", 0.2047, 0.2047, 0.2047], ["N", "16d", 0.5, 0.5, 0.5]], "relaxed_in": "r²SCAN", "before_relaxation": {"source": "a calculated one from the Alexandria database", "space_group": "Fd-3m", "origin_choice": 2, "cell": {"a": 12.089}, "sites": [["Sc", "48f", 0.4388, 0.125, 0.125], ["Zn", "16c", 0, 0, 0], ["Zn", "32e", 0.2059, 0.2059, 0.2059], ["N", "16d", 0.5, 0.5, 0.5]]}}, "values": {"formation_energy_eV_per_atom": -0.916, "energy_above_hull_meV_per_atom": 0, "cohesive_energy_eV_per_atom": 3.96, "band_gap_eV": 0.0, "states_at_fermi_level_per_eV_per_atom": 0.41, "unenhanced_sommerfeld_coefficient_mJ_per_K2_per_mol_of_atoms": 0.97, "density_g_per_cm3": 5.31, "volume_Å3_per_atom": 15.41, "magnetic_order": "none", "dimensions_of_bonding": 3, "is_polar": false, "nearest_neighbours_Å": {"Sc–N": 2.25, "Zn–Zn": 2.57}, "neighbours": {"Sc": "2 N at 2.25 Å (142° apart), 6 Zn (2 at 2.90, 2 at 3.10 and 2 at 3.11 Å) and 8 Sc (4 at 3.16 and 4 at 3.19 Å)", "Zn1": "6 Zn at 2.57 Å and 6 Sc at 3.10 Å [icosahedron]", "Zn2": "6 Zn (3 at 2.57 and 3 at 2.70 Å) and 6 Sc (3 at 2.90 and 3 at 3.11 Å) [icosahedron]", "N": "6 Sc at 2.25 Å [NSc₆ octahedron]"}, "lowest_mixture_of_other_formulas": [{"formula": "ScZn2", "space_group": "P6/mmm", "share_of_atoms": 0.429, "formation_energy_eV_per_atom": -0.407, "structure_is_by_analogy": true}, {"formula": "ScN", "space_group": "Fm-3m", "share_of_atoms": 0.286, "formation_energy_eV_per_atom": -2.18, "structure_is_from": "the Materials Project"}, {"formula": "ScZn", "space_group": "Pm-3m", "share_of_atoms": 0.286, "formation_energy_eV_per_atom": -0.407, "structure_is_from": "the Materials Project"}], "energy_above_that_mixture_meV_per_atom": -3}, "notes_on_the_results": {"notes": ["No lower state came from starting with parallel spins."]}, "run_times": {"relaxation_and_ground_state": ["The learned potential PET-MAD, first guess at the structure, which DFT may not use (28 atoms): 15 s on 4 vCPUs (AMD EPYC).", "r²SCAN single point, 2 runs (28 atoms): 18 s (5×5×5 k-mesh, light settings) and 27 s (3×3×3 k-mesh, spin-polarised) on 4 vCPUs (AMD EPYC).", "r²SCAN single point, 3 runs (28 atoms): from 10 s (5×5×5 k-mesh, spin-polarised, light settings) to 11 s (6×6×6 k-mesh) on 16 vCPUs (AMD EPYC), summing to 32 s.", "r²SCAN relaxation (28 atoms, 5×5×5 k-mesh, 4 steps): 15 s on 16 vCPUs (AMD EPYC).", "r²SCAN single point with band energies (28 atoms, 5×5×5 k-mesh, bands at 29 k-points): 15 s on 16 vCPUs (AMD EPYC).", "Together these used 21 vCPU-minutes."]}}